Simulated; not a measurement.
{"formula": "NdCuOTe", "space_group": "P4/nmm", "property": "dielectric response", "method": {"name": "r²SCAN perturbation theory, at 0 K", "program": "our DFT code", "known_error": "In our tests against measurements, in r²SCAN, electronic permittivities over 5, in transition metals' compounds, were typically 16% too high (12 crystals), and static ones under 20 in those compounds were 13% off (10, mostly measured at room temperature); in oxides with 4f in the core, three electronic ones were within 7% and four static ones under 30 were 1 to 22% off."}, "notes": ["Our six compounds of Cu had electronic permittivities 15 to 38% too high.", "The indices and the reflectance, at normal incidence, hold well below the gap and above the vibrations, and the polarisability is by Clausius and Mossotti's relation. A single permittivity is a mean over directions, and the single index and the reflectance follow from the mean electronic permittivity. The principal indices are listed lowest first, and the birefringence is their spread.", "Tensors have x along a and y in the plane of a and b, and a Born tensor is that of the atom at its site's listed position, with a row for each direction of the field.", "The listed frequencies are harmonic, at Γ and transverse, with each degenerate set given once. Stability away from Γ wasn't calculated.", "The values leave out spin–orbit coupling.", "The remaining notes are on the crystal's structure and ground state.", "Nd is calculated as trivalent, with its 4f electrons held in the core, so their moment and levels are left out. Its PAW file is pslibrary's, regenerated with an added f projector that was set by agreement with VASP.", "r²SCAN puts Cu's and Ag's filled d levels too high, so such a compound's gap is typically 0.6 to 1.1 eV too narrow, and can close.", "With spin–orbit coupling a gap in r²SCAN is usually too narrow, so it needn't be nearer the real one than the gap without.", "The ground state's values with spin–orbit coupling are our DFT code's without it, plus the changes that VASP finds in r²SCAN, since our DFT code can't add it with our PAW files that hold 4f electrons in the core."], "caution": "The crystal's structure or ground state is in some doubt; see the notes after the results.", "structure": {"origin_choice": 2, "cell": {"a": 4.111, "c": 9.396}, "sites": [["Nd", "2c", 0.25, 0.25, 0.3771], ["Cu", "2a", 0.75, 0.25, 0], ["O", "2b", 0.75, 0.25, 0.5], ["Te", "2c", 0.25, 0.25, 0.8223]], "relaxed_in": "r²SCAN", "starting_structure": "a calculated one from the Materials Project"}, "values": {"static_permittivity": 17.3, "electronic_permittivity": 7.94, "ionic_permittivity": 9.35, "refractive_index": 2.82, "principal_refractive_indices": [2.679, 2.884, 2.884], "birefringence": 0.205, "reflectance_below_the_gap": 0.227, "electronic_polarisability_Å3_per_formula_unit": 13.2, "static_permittivity_tensor": [[18.0, 0, 0], [0, 18.0, 0], [0, 0, 15.9]], "electronic_permittivity_tensor": [[8.32, 0, 0], [0, 8.32, 0], [0, 0, 7.18]], "born_charges_e": [{"site": "Nd", "mean": 4.69, "tensor": [[4.57, 0, 0], [0, 4.57, 0], [0, 0, 4.93]]}, {"site": "Cu", "mean": 0.83, "tensor": [[0.92, 0, 0], [0, 0.92, 0], [0, 0, 0.64]]}, {"site": "O", "mean": -3.38, "tensor": [[-3.18, 0, 0], [0, -3.18, 0], [0, 0, -3.78]]}, {"site": "Te", "mean": -2.15, "tensor": [[-2.32, 0, 0], [0, -2.32, 0], [0, 0, -1.8]]}], "infrared_active_frequencies_cm-1": [60, 80, 115, 144, 333, 431], "permittivity_that_each_adds": [1.38, 1.05, 2.28, 0.76, 2.79, 1.09], "other_optical_frequencies_cm-1": [30, 105, 122, 135, 139, 180, 340, 459], "highest_polar_longitudinal_frequency_cm-1": 523}, "ground_state": {"method": "r²SCAN", "program": "our DFT code", "energy_above_hull_meV_per_atom": 23, "magnetic_order_without_4f_moments": "none"}, "notes_on_the_results": {"notes": ["Of the 9.35 that the ions add to the mean permittivity, 2.79 comes from the vibration at 333 cm⁻¹ (kinetic energy 91% O), 2.28 from that at 115 cm⁻¹ (49% Te and 47% Cu) and 1.38 from that at 60 cm⁻¹ (47% Nd, 35% Cu and 14% Te). The polar vibrations' mean frequency, weighted by what each adds and taken over inverse squares, is 109 cm⁻¹.", "The lowest optical vibration's kinetic energy is 58% Cu and 40% Te, and the highest one's 100% O.", "The structure's symmetry forbids piezoelectricity.", "The remaining notes are on the crystal's structure and ground state.", "The ground state's band edges weren't searched for again with spin–orbit coupling, so its gap with that may be too wide."]}, "run_times": {"this_property": ["Our DFT code, r²SCAN DFPT Γ-point phonons, permittivity and Born charges with their ground state (8 atoms, 100 k-points, 400-point k-mesh for the field's response in a reduced basis, 1,176-point k-mesh for the sum of the electric susceptibility): 3.3 min on 16 vCPUs (Intel Xeon)."]}}